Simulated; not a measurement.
{"title": "First ligand exchange, on α-cristobalite SiO₂(101) with 4.9 single silanols per nm²: Y(MeCp)₃ binds at O–H and loses MeCp as MeCpH", "sort": "first ligand exchange", "process": "Steps of this sort occur in a precursor's half-cycle of atomic layer deposition. These molecules and this surface are one of many combinations that were calculated for comparison, and need not be a working process.", "equation": "O–H* + Y(MeCp)₃ → O–Y(MeCp)₂* + MeCpH", "notation": "A star marks what is bound to the surface. MeCp is methylcyclopentadienyl.", "surface": "α-cristobalite SiO₂(101) with 4.9 single silanols per nm²", "molecules": ["Y(MeCp)₃, tris(methylcyclopentadienyl)yttrium", "MeCpH, 1-methylcyclopentadiene"], "series": [{"series": "on several surfaces: Y(MeCp)₃ binds at X–H and loses MeCp as MeCpH", "what_changes": "the surface", "here": "α-cristobalite SiO₂(101) with 4.9 single silanols per nm²"}, {"series": "on α-cristobalite SiO₂(101) with 4.9 single silanols per nm²: M(MeCp)₃ binds at O–H and loses MeCp as MeCpH", "what_changes": "the central atom M", "here": "Y"}, {"series": "on α-cristobalite SiO₂(101) with 4.9 single silanols per nm²: YL₃ binds at O–H and loses L as HL", "what_changes": "the ligand L", "here": "MeCp"}], "method": {"slab": "The slab was cut from the bulk crystal, with two sheets of tetrahedra. Its lowest layers are held at the bulk's places, and their cut bonds are capped with H. Its top was annealed with the learned potential PET-MAD-S 1.6, and r²SCAN+rVV10 then chose among several forms. The cell has r²SCAN+rVV10's own lattice constants. For this record DFT relaxed all but the 40 held atoms of the slab's 112 (Si₃₂H₁₆O₆₄), in a periodic cell of 12.86 by 12.86 Å at 99° (1.63 nm²) that is 27.5 Å high.", "dft": "Plane-wave PAW DFT in our DFT code, with a cutoff of 540 eV (around which the plane waves fade out), the Γ point alone, Gaussian smearing of 0.01 eV and a dipole correction. Each gas is one molecule in a box, at the same cutoff. Structures were converged on r²SCAN+rVV10's own forces, to 0.03 eV/Å unless a doubt says otherwise, by our optimiser, in which a learned potential only chooses the next point. Each energy is then a single point with a search for lower electronic states, magnetic ones included. The values in HSE06-D3(BJ), rev-vdW-DF2, RPBE and ωB97M-V are such single points on r²SCAN+rVV10's structures, and not those methods' own minima or saddles. RPBE has no dispersion term, so can put a state that dispersion binds, as it does a large adsorbed molecule, far too high.", "search": "Paths were searched with the potential PET-MAD (PET-MAD-S 1.6, learned from r²SCAN without spin), with D3(BJ) added. From 16 choices of reacting atoms it relaxed 253 poses with the bonds half made, tried to climb from 34 of them to saddles, and drove the bonds from 20 other starts, and found 50 paths, repeats included. The choices were of these sorts: at an OH bonded to one Si, with that group's own hydrogen; at an OH bonded to one Si, with the proton of a neighbour, an OH bonded to one Si; at an OH bonded to one Si, with that group's own hydrogen, from a start that also touches an OH bonded to one Si. A second learned potential made 186 further searches for saddles and relaxed 200 poses of the adsorbed gas. 7 of the lowest paths were then tried in DFT. The record gives one that runs downhill from the gas if there is one, and otherwise the lowest, preferring those without side reactions. Each saddle has a negative curvature in DFT, and was followed down on both sides. A lower path, or another reaction altogether, may exist. Any barrier between the gas and the path's start wasn't searched for in DFT.", "zero_point_terms": "They are harmonic, from the vibrations of 17 atoms at and around the reacting bonds, with all the others held. Each is for r²SCAN+rVV10's own states, and needn't suit a method whose value is between others. None is given for a value whose free molecule isn't wholly among those atoms.", "warnings": "The optimiser's points go through the program's interface for dynamics, which can warn of a trajectory's energy whenever the search jumps to an unrelated structure. A real change of electronic state at a given structure shows against its single point, and is then listed as a doubt."}, "known_errors": ["This sort of step missed our check against measurements. Against 4 measured apparent activation energies, of silanes with silica's OH and of water with Al–CH₃, with zero-point terms added, r²SCAN+rVV10 was off by 0.27 eV on average (31% of their mean size), and too low in 2. On the same structures the error was 0.26 eV (30%) in HSE06-D3(BJ), 0.28 eV (33%) in rev-vdW-DF2, 0.48 eV (56%) in RPBE. Of 5 differences over 0.3 eV between those cases, r²SCAN+rVV10 had the right sign in 3, and was off by 0.45 eV (55%) on average. One reference was measured in supercritical CO₂, and one is our slope through two measured rates. No barrier of a metal precursor, or on a nitride, was checked. As a rough test of energies, one molecule's ligand exchanges in r²SCAN+rVV10 released this share of a whole cycle's measured heat, which includes the film's condensation: 72% for Al₂O₃.", "In 97 random steps of this kind, searched with one potential, a second search with twice the tries found a path more than 0.1 eV lower, or one with no barrier, in 16, where barriers averaged 0.9 eV. Three slower ones hadn't ended, and neither search can find a mechanism that wasn't among its routes.", "On our structures, mostly of non-metals, VASP's single points repeated 133 of r²SCAN+rVV10's barriers to 0.008 eV on average (1% of their mean size), and 159 reaction energies to 0.012 eV (1%). A finer k-mesh moved such values by under 0.01 eV on average (under 1%), and by 0.17 eV at most.", "Energies are electronic ones, extrapolated to no smearing, with no zero-point, thermal or entropy terms and no spin–orbit coupling. They hold for this slab and coverage, and the slab's size wasn't varied for this case."], "reacting_bonds": {"site_and_mechanism": "at an OH bonded to one Si, with that group's own hydrogen", "bonds_to_form": ["H109–C114", "Y113–O105"], "bonds_to_break": ["O105–H109"], "bonds_free_to_break_or_stay": ["Y113–C114", "Y113–C115", "Y113–C117", "Y113–C118", "Y113–C119"]}, "outcome": "One saddle was found on the path. The path's largest rise is from the path's end to the products apart.", "values": [{"quantity": "barrier", "definition": "The energy of the saddle less that of the path's start.", "eV": {"r²SCAN+rVV10": 0.57, "HSE06-D3(BJ)": 0.63, "rev-vdW-DF2": 0.51, "RPBE": 0.62, "ωB97M-V": 0.77}, "agreement": "The slab's 4 methods with dispersion span 0.26 eV, or 46% of r²SCAN+rVV10's value.", "zero_point_term_to_add_eV": {"r²SCAN+rVV10": -0.14}}, {"quantity": "saddle's energy from the gas", "definition": "The energy of the saddle less that of the reactants apart. It's negative where the saddle lies below the gas's level.", "eV": {"r²SCAN+rVV10": -0.92, "HSE06-D3(BJ)": -0.87, "rev-vdW-DF2": -0.78, "RPBE": 0.81, "ωB97M-V": -0.78}, "agreement": "The slab's 4 methods with dispersion agree on the sign, and span 0.14 eV, or 15% of r²SCAN+rVV10's value. RPBE, without dispersion, has the opposite sign to r²SCAN+rVV10."}, {"quantity": "reverse barrier", "definition": "The energy of the saddle less that of the path's end.", "eV": {"r²SCAN+rVV10": 0.75, "HSE06-D3(BJ)": 0.88, "rev-vdW-DF2": 0.78, "RPBE": 1.15, "ωB97M-V": 0.94}, "agreement": "The slab's 4 methods with dispersion span 0.19 eV, or 25% of r²SCAN+rVV10's value.", "zero_point_term_to_add_eV": {"r²SCAN+rVV10": -0.13}}, {"quantity": "largest rise", "definition": "Each method's own largest rise from one state to a later one, between the reactants and the products, among the states that it calculated. In r²SCAN+rVV10 it's from the path's end to the products apart.", "eV": {"r²SCAN+rVV10": 0.88, "HSE06-D3(BJ)": 0.85, "rev-vdW-DF2": 0.84, "RPBE": 0.81, "ωB97M-V": 0.88}, "agreement": "The slab's 4 methods with dispersion span 0.04 eV, or 5% of r²SCAN+rVV10's value.", "zero_point_term_to_add_eV": {"r²SCAN+rVV10": -0.04}}, {"quantity": "adsorption energy", "definition": "The energy of the path's start less that of the reactants apart. It's negative where the gas binds, before it reacts. Places near the reacting sites were searched, and DFT also began from the lowest pose of a separate search over the whole face.", "eV": {"r²SCAN+rVV10": -1.49, "HSE06-D3(BJ)": -1.5, "rev-vdW-DF2": -1.29, "RPBE": 0.19, "ωB97M-V": -1.55}, "agreement": "The slab's 4 methods with dispersion agree on the sign, and span 0.26 eV, or 17% of r²SCAN+rVV10's value. RPBE, without dispersion, has the opposite sign to r²SCAN+rVV10."}, {"quantity": "reaction energy", "definition": "The energy of the products apart less that of the reactants apart. It's negative where the step releases energy. The surface after was relaxed from this path's end, and may not be in its lowest form.", "eV": {"r²SCAN+rVV10": -0.78, "HSE06-D3(BJ)": -0.9, "rev-vdW-DF2": -0.72, "RPBE": -0.16, "ωB97M-V": -0.83}, "agreement": "The slab's 4 methods with dispersion agree on the sign, and span 0.18 eV, or 23% of r²SCAN+rVV10's value. RPBE, without dispersion, has the same sign as r²SCAN+rVV10."}, {"quantity": "reaction energy to the lowest product found", "definition": "The same equation's energy, to the lowest product of a separate search over sites and conformers, which a learned potential proposed and DFT relaxed. No path to that product was calculated. This case's series take this value. Its route or site, before it relaxed: at an OH bonded to one Si, with the proton of a neighbour, an OH bonded to one Si. In it O98 is bonded to Si74 and Y113; H102 is bonded to O105; O105 is bonded to H102, Si81 and Y113.", "eV": {"r²SCAN+rVV10": -1.14, "HSE06-D3(BJ)": -1.16, "rev-vdW-DF2": -1.07, "RPBE": -0.36, "ωB97M-V": -1.22}, "agreement": "The slab's 4 methods with dispersion agree on the sign, and span 0.15 eV, or 13% of r²SCAN+rVV10's value. RPBE, without dispersion, has the same sign as r²SCAN+rVV10."}, {"quantity": "reaction energy before anything leaves", "definition": "The energy of the path's end less that of the reactants apart.", "eV": {"r²SCAN+rVV10": -1.66, "HSE06-D3(BJ)": -1.75, "rev-vdW-DF2": -1.56, "RPBE": -0.34, "ωB97M-V": -1.72}, "agreement": "The slab's 4 methods with dispersion agree on the sign, and span 0.19 eV, or 11% of r²SCAN+rVV10's value. RPBE, without dispersion, has the same sign as r²SCAN+rVV10."}, {"quantity": "desorption energy of what leaves", "definition": "The energy of the products apart less that of the path's end. It includes the surface's relaxation afterwards, and no barrier to it was searched for.", "eV": {"r²SCAN+rVV10": 0.88, "HSE06-D3(BJ)": 0.85, "rev-vdW-DF2": 0.84, "RPBE": 0.18, "ωB97M-V": 0.88}, "agreement": "The slab's 4 methods with dispersion agree on the sign, and span 0.04 eV, or 5% of r²SCAN+rVV10's value. RPBE, without dispersion, has the same sign as r²SCAN+rVV10.", "zero_point_term_to_add_eV": {"r²SCAN+rVV10": -0.04}}], "rate_constants": {"about": "log₁₀ of rates in s⁻¹ over one saddle at one site, by harmonic transition-state theory. Each takes its method's energies, and r²SCAN+rVV10's quantum vibrations of the atoms that the zero-point terms cover, with those under 50 cm⁻¹ raised to that. The spread is that of the methods with dispersion. It isn't the whole error, since tunnelling, other paths, anharmonic motion and the other atoms' entropy are left out. None is given where a barrier is too low for the theory, or from a molecule that the method binds by under 3kT. They haven't been checked against measurements, and aren't rates of growth or etching.", "tables": [{"of": "From the path's start over the saddle. The molecule can desorb instead, so this doesn't rank gases by how readily they react. The products lie above this saddle, so the whole step can be far slower.", "rates": [{"celsius": 100, "log10_per_second": {"r²SCAN+rVV10": 6.8, "HSE06-D3(BJ)": 6.0, "rev-vdW-DF2": 7.6, "RPBE": null, "ωB97M-V": 4.1}, "spread_in_decades": 3.5}, {"celsius": 200, "log10_per_second": {"r²SCAN+rVV10": 8.0, "HSE06-D3(BJ)": 7.4, "rev-vdW-DF2": 8.7, "RPBE": null, "ωB97M-V": 5.9}, "spread_in_decades": 2.8}, {"celsius": 300, "log10_per_second": {"r²SCAN+rVV10": 8.8, "HSE06-D3(BJ)": 8.3, "rev-vdW-DF2": 9.4, "RPBE": null, "ωB97M-V": 7.1}, "spread_in_decades": 2.3}, {"celsius": 400, "log10_per_second": {"r²SCAN+rVV10": 9.4, "HSE06-D3(BJ)": 8.9, "rev-vdW-DF2": 9.9, "RPBE": null, "ωB97M-V": 7.9}, "spread_in_decades": 2.0}]}, {"of": "Backwards from the path's end over the saddle. The molecule can desorb instead, so this doesn't rank gases by how readily they react.", "rates": [{"celsius": 100, "log10_per_second": {"r²SCAN+rVV10": 3.6, "HSE06-D3(BJ)": 1.8, "rev-vdW-DF2": 3.1, "RPBE": -1.8, "ωB97M-V": 1.0}, "spread_in_decades": 2.6}, {"celsius": 200, "log10_per_second": {"r²SCAN+rVV10": 5.4, "HSE06-D3(BJ)": 4.0, "rev-vdW-DF2": 5.0, "RPBE": 1.1, "ωB97M-V": 3.3}, "spread_in_decades": 2.1}, {"celsius": 300, "log10_per_second": {"r²SCAN+rVV10": 6.5, "HSE06-D3(BJ)": 5.4, "rev-vdW-DF2": 6.2, "RPBE": null, "ωB97M-V": 4.9}, "spread_in_decades": 1.6}, {"celsius": 400, "log10_per_second": {"r²SCAN+rVV10": 7.4, "HSE06-D3(BJ)": 6.4, "rev-vdW-DF2": 7.1, "RPBE": null, "ωB97M-V": 5.9}, "spread_in_decades": 1.5}]}]}, "notes": ["The first path began above the adsorbed complex, and had its top at -0.84 eV from the reactants apart in r²SCAN+rVV10. So the potential also drove the step's bonds from that complex, and DFT tried the lowest of those paths. This record gives the second path. The first's last energy is -0.80 eV."], "states": {"about": "All of these are r²SCAN+rVV10's, unless a key names another method. An atom's number is its place in the cell, and a bonded neighbour is any atom within about 1.3 times the sum of the covalent radii, which at a saddle can be a mere contact. Energies count from the surface before the step, with any arriving gas far away. An imaginary wavenumber is from DFT's curvature along a direction that the optimiser's model gave, so its size is a lower limit. Stiff vibrations are the harmonic ones above 1300 cm⁻¹, of the atoms around the reacting bonds alone. A slab's gap and edges are those of the whole thin slab at its k-points, surface states and underside included, so they aren't the material's own. Where a molecule has no bound empty level, its LUMO is a state of its box. The dipole is the whole cell's, and is positive where its positive end is on top.", "in_order": [{"state": "the surface before the step", "is": "a minimum", "lengths_Å": {"O105–H109": 0.96}, "stiff_vibrations_per_cm": [3799], "bonded_neighbours_Å": {"O105": "H109 0.96, Si81 1.63", "H109": "O105 0.96"}, "bader_charges_e": {"O105": -1.45, "H109": 0.62}, "gap_eV": {"r²SCAN+rVV10": 6.72, "HSE06-D3(BJ)": 7.77}, "band_edges_from_the_vacuum_eV": {"r²SCAN+rVV10": {"highest_filled": -8.31, "lowest_empty": -1.59}, "HSE06-D3(BJ)": {"highest_filled": -9.17, "lowest_empty": -1.4}}, "dipole_e_Å": -0.08}, {"state": "the arriving gas", "is": "a molecule of YC₁₈H₂₁", "lengths_Å": {"Y113–C114": 2.65, "Y113–C115": 2.69, "Y113–C117": 2.72, "Y113–C118": 2.68, "Y113–C119": 2.65}, "bonded_neighbours_Å": {"Y113": "15 C at 2.65 to 2.72", "C114": "H120 1.08, C119 1.41, C115 1.42, Y113 2.65", "C115": "C117 1.41, C114 1.42, C116 1.50, Y113 2.69", "C117": "H124 1.08, C118 1.41, C115 1.41, Y113 2.72", "C118": "H125 1.08, C117 1.41, C119 1.42, Y113 2.68", "C119": "H126 1.08, C114 1.41, C118 1.42, Y113 2.65"}, "bader_charges_e": {"Y113": 1.95, "C114": -0.16, "C115": -0.14, "C117": -0.12, "C118": -0.17, "C119": -0.15}, "homo_lumo_gap_eV": {"r²SCAN+rVV10": 2.8, "HSE06-D3(BJ)": 3.53}}, {"state": "the path's start", "is": "a minimum", "energy_eV": -1.49, "lengths_Å": {"H109–C114": 2.33, "Y113–O105": 2.48, "O105–H109": 0.97, "Y113–C114": 2.79, "Y113–C115": 2.83, "Y113–C117": 2.7, "Y113–C118": 2.63, "Y113–C119": 2.68}, "bonded_neighbours_Å": {"O105": "H109 0.97, Si81 1.64, Y113 2.48", "H109": "O105 0.97", "Y113": "O105 2.48, 15 C at 2.63 to 2.83", "C114": "H120 1.08, C115 1.41, C119 1.42, Y113 2.79", "C115": "C114 1.41, C117 1.42, C116 1.49, Y113 2.83", "C117": "H124 1.08, C115 1.42, C118 1.42, Y113 2.70", "C118": "H125 1.08, C119 1.41, C117 1.42, Y113 2.63", "C119": "H126 1.08, C118 1.41, C114 1.42, Y113 2.68"}, "bader_charges_e": {"O105": -1.48, "H109": 0.64, "Y113": 1.99, "C114": -0.17, "C115": -0.09, "C117": -0.17, "C118": -0.17, "C119": -0.17, "sum over the atoms from the gas": 0.06}, "gap_eV": {"r²SCAN+rVV10": 3.3, "HSE06-D3(BJ)": 3.9}, "dipole_e_Å": 0.01}, {"state": "the saddle", "is": "a saddle", "energy_eV": -0.92, "lengths_Å": {"H109–C114": 1.36, "Y113–O105": 2.29, "O105–H109": 1.29, "Y113–C114": 2.97, "Y113–C115": 3.01, "Y113–C117": 2.82, "Y113–C118": 2.75, "Y113–C119": 2.87}, "angles_deg": {"O105–H109–C114": 164, "Y113–C114–H109": 55, "H109–O105–Y113": 81, "C114–Y113–O105": 58, "C115–Y113–O105": 78, "C117–Y113–O105": 103, "C118–Y113–O105": 101, "C119–Y113–O105": 73}, "imaginary_wavenumber_per_cm": 1108, "bonded_neighbours_Å": {"O105": "Si81 1.60, Y113 2.29", "H109": "C114 1.36, Y113 2.45", "Y113": "O105 2.29, H109 2.45, 14 C at 2.62 to 2.97", "C114": "H120 1.09, H109 1.36, C115 1.45, C119 1.45, Y113 2.97", "C115": "C117 1.39, C114 1.45, C116 1.49", "C117": "H124 1.08, C115 1.39, C118 1.44, Y113 2.82", "C118": "H125 1.08, C119 1.38, C117 1.44, Y113 2.75", "C119": "H126 1.08, C118 1.38, C114 1.45, Y113 2.87"}, "bader_charges_e": {"O105": -1.52, "H109": 0.44, "Y113": 2.03, "C114": -0.25, "C115": -0.06, "C117": -0.15, "C118": -0.15, "C119": -0.11}, "gap_eV": {"r²SCAN+rVV10": 3.18, "HSE06-D3(BJ)": 3.9}, "dipole_e_Å": 0.51}, {"state": "the path's end", "is": "a minimum", "energy_eV": -1.66, "lengths_Å": {"H109–C114": 1.1, "Y113–O105": 2.11, "O105–H109": 2.54, "Y113–C114": 3.65, "Y113–C115": 4.25, "Y113–C117": 3.96, "Y113–C118": 3.06, "Y113–C119": 2.81}, "bonded_neighbours_Å": {"O105": "Si81 1.58, Y113 2.11", "H109": "C114 1.10", "Y113": "O105 2.11, 11 C at 2.61 to 2.81", "C114": "H120 1.10, H109 1.10, C119 1.49, C115 1.49", "C115": "C117 1.35, C116 1.48, C114 1.49", "C117": "H124 1.08, C115 1.35, C118 1.45", "C118": "H125 1.09, C119 1.36, C117 1.45", "C119": "H126 1.08, C118 1.36, C114 1.49, Y113 2.81"}, "bader_charges_e": {"O105": -1.56, "H109": 0.1, "Y113": 2.03, "C114": 0.0, "C115": -0.02, "C117": -0.04, "C118": -0.1, "C119": -0.14}, "gap_eV": {"r²SCAN+rVV10": 3.34, "HSE06-D3(BJ)": 4.13}, "dipole_e_Å": 0.68}, {"state": "the surface after the step", "is": "a minimum", "lengths_Å": {"Y113–O105": 2.18}, "bonded_neighbours_Å": {"O105": "Si81 1.58, Y113 2.18", "Y113": "O105 2.18, O85 2.66, 10 C at 2.59 to 2.72, Si81 3.01"}, "bader_charges_e": {"O105": -1.58, "Y113": 2.05}, "gap_eV": {"r²SCAN+rVV10": 3.87, "HSE06-D3(BJ)": 4.67}, "band_edges_from_the_vacuum_eV": {"r²SCAN+rVV10": {"highest_filled": -5.57, "lowest_empty": -1.7}, "HSE06-D3(BJ)": {"highest_filled": -6.0, "lowest_empty": -1.33}}, "dipole_e_Å": 0.35, "other_bonds_since_the_reactants": "O85–Y113 formed"}, {"state": "the leaving gas", "is": "a molecule of C₆H₈", "lengths_Å": {"H109–C114": 1.1}, "bonded_neighbours_Å": {"H109": "C114 1.10", "C114": "H120 1.10, H109 1.10, C119 1.50, C115 1.50", "C115": "C117 1.35, C116 1.49, C114 1.50", "C117": "H124 1.08, C115 1.35, C118 1.46", "C118": "H125 1.08, C119 1.35, C117 1.46", "C119": "H126 1.08, C118 1.35, C114 1.50"}, "bader_charges_e": {"H109": 0.02, "C114": 0.01, "C115": -0.03, "C117": -0.04, "C118": -0.04, "C119": -0.05}, "homo_lumo_gap_eV": {"r²SCAN+rVV10": 3.97, "HSE06-D3(BJ)": 4.78}}]}, "structures": {"about": "Positions in Å of the reacting groups and the atoms that hold them, with the vacuum along +z. The slab is periodic in its plane, so two bonded atoms may be printed a cell apart. The minima and saddles are r²SCAN+rVV10's.", "the path's start": "Si81 5.09 12.25 12.75; O105 5.09 11.63 14.27; H109 4.66 10.78 14.43; Y113 5.74 12.43 16.53; C114 4.61 9.87 16.58; C115 3.89 10.56 17.57; C116 2.40 10.70 17.60; C117 4.81 10.93 18.58; C118 6.09 10.44 18.21; C119 5.97 9.79 16.97; H120 4.17 9.39 15.72; H121 1.95 9.88 18.18; H122 2.07 11.63 18.06; H123 1.98 10.65 16.60; H124 4.57 11.45 19.50; H125 6.99 10.53 18.80; H126 6.77 9.31 16.42; C127 8.46 11.78 16.42; C128 8.36 12.75 17.44; C129 8.75 12.59 18.88; C130 7.95 13.96 16.83; C131 7.79 13.73 15.44; C132 8.10 12.37 15.20; H133 8.75 10.75 16.57; H134 8.97 11.55 19.11; H135 9.65 13.17 19.10; H136 7.97 12.93 19.57; H137 7.81 14.90 17.34; H138 7.45 14.46 14.73; H139 8.06 11.86 14.24; C140 5.07 15.14 16.34; C141 4.75 14.75 17.66; C142 5.29 15.32 18.92; C143 3.70 13.80 17.57; C144 3.39 13.59 16.20; C145 4.26 14.42 15.44; H146 5.82 15.86 16.06; H147 4.68 16.15 19.27; H148 6.31 15.71 18.79; H149 5.32 14.58 19.73; H150 3.21 13.34 18.41; H151 2.67 12.88 15.82; H152 4.28 14.51 14.36", "the saddle": "Si81 5.09 12.26 12.85; O105 5.09 11.73 14.36; H109 4.64 10.79 15.12; Y113 5.77 12.57 16.38; C114 4.45 9.92 16.14; C115 3.72 10.54 17.22; C116 2.24 10.75 17.22; C117 4.62 10.80 18.25; C118 5.90 10.27 17.88; C119 5.80 9.71 16.62; H120 3.98 9.23 15.44; H121 1.74 9.85 17.60; H122 1.95 11.58 17.86; H123 1.86 10.92 16.21; H124 4.37 11.26 19.19; H125 6.79 10.31 18.49; H126 6.61 9.27 16.06; C127 8.40 11.76 16.42; C128 8.29 12.71 17.46; C129 8.56 12.48 18.92; C130 8.00 13.96 16.86; C131 7.91 13.77 15.46; C132 8.16 12.40 15.19; H133 8.62 10.71 16.55; H134 8.69 11.41 19.13; H135 9.47 12.98 19.23; H136 7.75 12.85 19.55; H137 7.89 14.89 17.39; H138 7.64 14.54 14.75; H139 8.13 11.93 14.22; C140 5.15 15.23 16.39; C141 4.80 14.77 17.68; C142 5.35 15.25 18.99; C143 3.73 13.86 17.52; C144 3.43 13.74 16.15; C145 4.32 14.60 15.44; H146 5.92 15.95 16.16; H147 4.80 16.13 19.34; H148 6.40 15.54 18.91; H149 5.27 14.49 19.76; H150 3.22 13.35 18.33; H151 2.72 13.06 15.71; H152 4.36 14.74 14.37", "the path's end": "Si81 5.07 12.28 12.83; O105 5.02 11.65 14.27; H109 3.30 10.01 15.15; Y113 5.61 12.37 16.17; C114 3.45 9.43 16.08; C115 2.41 9.73 17.11; C116 0.96 9.55 16.86; C117 3.02 10.19 18.22; C118 4.46 10.21 18.01; C119 4.74 9.77 16.76; H120 3.44 8.39 15.75; H121 0.73 8.52 16.59; H122 0.36 9.82 17.73; H123 0.63 10.17 16.01; H124 2.53 10.50 19.14; H125 5.19 10.48 18.77; H126 5.72 9.55 16.34; C127 8.03 11.15 16.24; C128 7.93 11.83 17.49; C129 7.97 11.19 18.84; C130 7.91 13.21 17.22; C131 7.99 13.40 15.81; C132 8.08 12.12 15.21; H133 8.10 10.08 16.10; H134 7.59 10.16 18.81; H135 9.00 11.13 19.21; H136 7.40 11.75 19.58; H137 7.85 13.99 17.96; H138 7.94 14.34 15.29; H139 8.11 11.91 14.15; C140 4.96 14.94 16.49; C141 4.72 14.38 17.77; C142 5.37 14.79 19.05; C143 3.66 13.46 17.63; C144 3.24 13.45 16.28; C145 4.05 14.37 15.57; H146 5.71 15.69 16.26; H147 4.69 15.39 19.66; H148 6.26 15.39 18.87; H149 5.67 13.93 19.66; H150 3.21 12.88 18.43; H151 2.49 12.79 15.85; H152 4.03 14.57 14.51"}, "run_times": ["search for the step's paths with the learned potential PET-MAD and D3(BJ) (152 atoms): 8,747 s on 16 vCPUs (AMD EPYC).", "first guesses at the step's saddles with the learned potential PET-MAD and D3(BJ) (152 atoms): 761 s on 16 vCPUs (AMD EPYC).", "searches for saddles and their ends with a learned potential, and not DFT, 3 runs (152 atoms): 36 to 456 s each on one shared H100.", "turning groups about their bonds, with no energies: 3 s on 4 vCPUs (AMD EPYC).", "relaxations with a learned potential, and not DFT, 2 runs (138 to 152 atoms): 60 to 63 s each on one shared H100.", "checks of the proposed structures with the learned potential PET-MAD and D3(BJ), 2 runs (152 atoms): 122 to 724 s each on 8 vCPUs (AMD EPYC).", "r²SCAN+rVV10 relaxation in our DFT code, with the learned potential PET-MAD choosing the steps, 12 runs (112 to 152 atoms): 40 to 546 s each on 16 vCPUs (AMD EPYC, AMD EPYC 9755, Intel Xeon, Intel Xeon 6975P-C).", "r²SCAN+rVV10 single point in our DFT code, with a search for lower electronic states, 18 runs (112 to 152 atoms): 43 to 397 s each on 16 vCPUs (AMD EPYC, AMD EPYC 9755, Intel Xeon, Intel Xeon 6975P-C).", "r²SCAN+rVV10 relaxation of a molecule in our DFT code, with the learned potential PET-MAD choosing the steps (40 atoms): 51 s on 16 vCPUs (AMD EPYC).", "r²SCAN+rVV10 single point of a molecule in our DFT code, with a search for lower electronic states (40 atoms): 133 s on 16 vCPUs (Intel Xeon).", "r²SCAN+rVV10 search for saddles and their ends in our DFT code, with the learned potential PET-MAD choosing the steps, 2 runs (152 atoms): 1,183 to 1,224 s each on 16 vCPUs (AMD EPYC, AMD EPYC 9755).", "search for the lowest product with the learned potential PET-MAD and D3(BJ) (152 atoms): 933 s on 16 vCPUs (AMD EPYC).", "r²SCAN+rVV10 relaxation of a molecule in our DFT code, with the learned potential PET-MAD choosing the steps, 4 runs (14 atoms): 37 to 76 s each on 8 vCPUs (AMD EPYC 9755, Intel Xeon).", "r²SCAN+rVV10 single point of a molecule in our DFT code, with a search for lower electronic states, 4 runs (14 atoms): 76 to 142 s each on 8 vCPUs (AMD EPYC 9755, Intel Xeon).", "rev-vdW-DF2 single point in our DFT code, with a search for lower electronic states, 2 runs (112 to 138 atoms): 34 to 64 s each on 16 vCPUs (AMD EPYC, Intel Xeon).", "RPBE single point in our DFT code, with a search for lower electronic states, 2 runs (112 to 138 atoms): 29 to 42 s each on 16 vCPUs (AMD EPYC, Intel Xeon).", "HSE06-D3(BJ) single point in our DFT code, with a search for lower electronic states (138 atoms): 14 s on one H100.", "ωB97M-V single point in our DFT code, with a search for lower electronic states (138 atoms): 28 s on one H100.", "rev-vdW-DF2 single point of a molecule in our DFT code, with a search for lower electronic states (40 atoms): 46 s on 16 vCPUs (Intel Xeon).", "RPBE single point of a molecule in our DFT code, with a search for lower electronic states (40 atoms): 30 s on 16 vCPUs (Intel Xeon).", "HSE06-D3(BJ) single point of a molecule in our DFT code, with a search for lower electronic states (40 atoms): 11 s on one H100.", "ωB97M-V single point of a molecule in our DFT code, with a search for lower electronic states (40 atoms): 22 s on one H100.", "rev-vdW-DF2 single point of a molecule in our DFT code, with a search for lower electronic states, 2 runs (14 atoms): 34 to 42 s each on 8 vCPUs (AMD EPYC, AMD EPYC 9755).", "RPBE single point of a molecule in our DFT code, with a search for lower electronic states, 2 runs (14 atoms): 16 to 28 s each on 8 vCPUs (AMD EPYC, AMD EPYC 9755).", "HSE06-D3(BJ) single point of a molecule in our DFT code, with a search for lower electronic states, 2 runs (14 atoms): 35 to 59 s each on 8 vCPUs (AMD EPYC, AMD EPYC 9755).", "ωB97M-V single point of a molecule in our DFT code, with a search for lower electronic states, 2 runs (14 atoms): 90 to 195 s each on 8 vCPUs (AMD EPYC, AMD EPYC 9755).", "HSE06-D3(BJ) single point in our DFT code, with a search for lower electronic states (112 atoms): 18 s on one H200.", "ωB97M-V single point in our DFT code, with a search for lower electronic states (112 atoms): 29 s on one H200.", "rev-vdW-DF2 single points on 5 structures in our DFT code, with a search for lower electronic states (152 atoms): 562 s on 16 vCPUs (AMD EPYC 9755).", "RPBE single points on 5 structures in our DFT code, with a search for lower electronic states (152 atoms): 348 s on 16 vCPUs (AMD EPYC 9755).", "HSE06-D3(BJ) single points on 5 structures in our DFT code, with a search for lower electronic states (152 atoms): 2,467 s on 16 vCPUs (AMD EPYC 9755).", "ωB97M-V single points on 5 structures in our DFT code, with a search for lower electronic states (152 atoms): 6,602 s on 16 vCPUs (AMD EPYC 9755).", "r²SCAN+rVV10 force constants by finite differences in our DFT code, 12 runs (40 to 152 atoms): 117 to 2,529 s each on 16 vCPUs (AMD EPYC, AMD EPYC 9755, Intel Xeon 6975P-C).", "r²SCAN+rVV10 force constants by finite differences in our DFT code, 2 runs (14 atoms): 396 to 661 s each on 8 vCPUs (AMD EPYC, AMD EPYC 9755).", "search for paths from the adsorbed complex with the learned potential PET-MAD and D3(BJ) (152 atoms): 5,116 s on 8 vCPUs (AMD EPYC 9755).", "r²SCAN+rVV10 search for a saddle in our DFT code, with the learned potential PET-MAD choosing the steps, 2 runs (152 atoms): 229 to 305 s each on 16 vCPUs (Intel Xeon 6975P-C).", "rev-vdW-DF2 single points on 4 structures in our DFT code, with a search for lower electronic states (152 atoms): 501 s on 16 vCPUs (AMD EPYC 9755).", "RPBE single points on 4 structures in our DFT code, with a search for lower electronic states (152 atoms): 267 s on 16 vCPUs (AMD EPYC 9755).", "HSE06-D3(BJ) single points on 4 structures in our DFT code, with a search for lower electronic states (152 atoms): 54 s on one H100.", "ωB97M-V single points on 4 structures in our DFT code, with a search for lower electronic states (152 atoms): 119 s on one H100."]}